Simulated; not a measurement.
{"formula": "Ta4NbS8", "space_group": "P6_3/mmc", "property": "relaxed structure and formation energy", "method": {"name": "r²SCAN", "program": "dft", "known_error": "On compounds other than oxides and halides in our tests, it missed measured formation enthalpies by 0.06 eV per atom and volumes by 1.6% on average. Its competing phases and elements may have used any of our builds. Put on one zero, their energies agreed within 0.13 meV per atom in nine of ten, but about one magnetic run in fifty ended in another state."}, "notes": ["A learned potential took the relaxation's first steps, and DFT finished it. No distortion of lower symmetry was looked for, except any that an order of spins or orbitals brings, so the crystal may be unstable against one.", "In our tests the cohesive energies of 22 transition metals missed by 0.4 eV per atom on average, and a compound carries its elements' errors in proportion.", "The states at the Fermi level are averaged over about 0.1 eV.", "A label such as Ta1 counts that element's sites, in the structure's order.", "The formation energy is relative to bcc Ta, bcc Nb and orthorhombic S₈.", "Our list of phases has no other structure of this formula, so none was compared.", "r²SCAN can give a metal moments that are too large, or that the real one lacks, and can choose the wrong order."], "structure": {"cell": {"a": 6.646, "c": 12.713}, "sites": [["Ta", "2b", 0, 0, 0.25], ["Ta", "6h", 0.4949, 0.9898, 0.25], ["Nb", "2a", 0, 0, 0], ["S", "4f", "1/3", "2/3", 0.1248], ["S", "12k", 0.1674, 0.3348, 0.6269]], "relaxed_in": "r²SCAN", "before_relaxation": {"source": "a guess, made by putting other elements into another crystal's structure, and relaxing or resizing it with learned potentials", "space_group": "P6_3/mmc", "cell": {"a": 6.672, "c": 12.492}, "sites": [["Ta", "2b", 0, 0, 0.25], ["Ta", "6h", 0.4945, 0.989, 0.25], ["Nb", "2a", 0, 0, 0], ["S", "4f", "1/3", "2/3", 0.1236], ["S", "12k", 0.1674, 0.3348, 0.6244]]}}, "values": {"formation_energy_eV_per_atom": -1.28, "energy_above_hull_meV_per_atom": 0, "cohesive_energy_eV_per_atom": 6.04, "band_gap_eV": 0.0, "states_at_fermi_level_per_eV_per_atom": 0.27, "unenhanced_sommerfeld_coefficient_mJ_per_K2_per_mol_of_atoms": 0.64, "density_g_per_cm3": 7.33, "volume_Å3_per_atom": 18.7, "magnetic_order": "ferromagnetic", "kind_of_order_is_decided_in_this_method": true, "net_moment_μB_per_formula_unit": 1.52, "formation_energy_with_spin_orbit_eV_per_atom": -1.275, "band_gap_with_spin_orbit_eV": 0.0, "states_at_fermi_level_with_spin_orbit_per_eV_per_atom": 0.29, "dimensions_of_bonding": 3, "is_polar": false, "nearest_neighbours_Å": {"Ta–S": 2.45, "Nb–S": 2.51}, "neighbours": {"Ta1": "6 S at 2.48 Å, 2 Nb at 3.18 Å and 6 Ta at 3.32 Å [TaS₆ trigonal prism]", "Ta2": "6 S (2 at 2.45 and 4 at 2.50 Å) and 6 Ta (2 at 3.22, 2 at 3.32 and 2 at 3.42 Å) [TaS₆ trigonal prism]", "Nb": "6 S at 2.51 Å and 2 Ta at 3.18 Å [NbS₆ octahedron, angles 83 to 97°]", "S1": "3 Ta at 2.45 Å", "S2": "3 Ta (1 at 2.48 and 2 at 2.50 Å) and 1 Nb at 2.51 Å"}, "lowest_mixture_of_other_formulas": [{"formula": "Ta3NbS6", "space_group": "P6_322", "share_of_atoms": 0.661, "formation_energy_eV_per_atom": -1.282, "structure_is_from": "OQMD"}, {"formula": "Ta27S50", "space_group": "P1", "share_of_atoms": 0.312, "formation_energy_eV_per_atom": -1.228, "structure_is_from": "the Materials Project"}, {"formula": "Nb2S3", "space_group": "P6_322", "share_of_atoms": 0.027, "formation_energy_eV_per_atom": -1.341, "structure_is_from": "our own calculations"}], "energy_above_that_mixture_meV_per_atom": -13}, "notes_on_the_results": {"notes": ["The values with spin–orbit coupling rest on a further run, with no atom moved and the spins started along c. All the others leave it out. The coupling's change in the states at the Fermi level is only rough, above all near a band's edge, since its tetrahedra aren't corrected for the bands' curvature.", "The hull is built from a list of measured and predicted phases of these elements, in the same method. Most of those were relaxed by a learned potential and then loosely by DFT, which in a few left the potential's cell as it was. Where a further search of such a phase's structure and magnetic order ended lower and lowers the hull, that result counts.", "Through its 6 S, Ta1 shares faces with 2 Nb, and edges with 6 Ta. Through its 6 S, Ta2 shares edges with 6 Ta, and corners with 4 Nb. Through its 6 S, Nb shares faces with 2 Ta, and corners with 12 Ta.", "The relaxed crystal is itself among the listed phases, one built by analogy with a form of MnTa₄S₈."]}, "run_times": {"relaxation_and_ground_state": ["The learned potential PET-MAD, first guess at the structure, which DFT may not use (26 atoms): 8 s on 4 vCPUs (Intel Xeon).", "r²SCAN single point, 3 runs (26 atoms): from 13 s (81 k-points, light settings) to 23 s (32 k-points, spin-polarised) on 4 vCPUs (AMD EPYC), summing to 49 s.", "r²SCAN single point, 14 runs (spin-polarised): from 10 s (26 atoms, 81 k-points, light settings) to 1.9 min (52 atoms, 72 k-points, light settings) on 16 vCPUs (AMD EPYC), summing to 7.2 min.", "r²SCAN relaxation, 3 runs (spin-polarised): from 21 s (26 atoms, 108 k-points, 6 steps) to 61 s (52 atoms, 54 k-points, 4 steps) on 16 vCPUs (AMD EPYC), summing to 2.0 min.", "r²SCAN single point with band energies (26 atoms, 256 k-points, bands at 64 k-points, spin-polarised): 37 s on 16 vCPUs (AMD EPYC).", "r²SCAN single point with density of states (26 atoms, 75 k-points, 600-point k-mesh for the density of states, spin-polarised): 43 s on 16 vCPUs (AMD EPYC).", "r²SCAN+SOC single point with density of states (26 atoms, 75 k-points, 600-point k-mesh for the density of states): 70 s on 16 vCPUs (AMD EPYC).", "Together these used 3.2 vCPU-hours."]}}